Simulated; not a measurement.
{"formula": "Fe3Al2Si3O12", "space_group": "Cc", "property": "a calculation that gave no result", "of": "the thermal expansion, the Grüneisen parameter, and the volume and bulk modulus when warm", "method": {"name": "quasi-harmonic phonons, starting from the crystal as relaxed in r²SCAN+U (U = 2.5 eV on Fe)", "program": "The DFT code; the learned potential PET-OMat", "settings": {"functional": "PBEsol", "axes": false}, "in_general": "Phonons at a few wavevectors are calculated with the crystal pulled and pushed, after relaxing it in the chosen functional. Grüneisen's relation gives the expansion, at the volume of 0 K. Further anharmonicity and magnetic disorder are left out. For 50 simple crystals at 300 K, PBEsol and r²SCAN were typically 5–10% off measurement, and one time in ten a quarter off (Adachi, 2009; Corruccini and Gniewek, 1961; others). The DFT code gives the forces and stresses. Our own scripts take the compliance and the phonons by finite differences, and sum over the modes. Learned potentials, on structures that they relaxed, usually guide the choice of wavevectors and swelling."}, "notes": ["Its times may leave out other runs that it had begun."], "structure": {"cell": {"a": 16.314, "b": 11.537, "c": 11.535, "beta": 134.99}, "sites": [["Fe", "4a", 0, 0.0018, 0], ["Fe", "4a", 0.0002, 0.4979, 0.2502], ["Fe", "4a", 0.123, 0.2524, 0.2493], ["Fe", "4a", 0.2464, 0.375, 0.6198], ["Fe", "4a", 0.2509, 0.1249, 0.125], ["Fe", "4a", 0.3731, 0.2479, 0.9995], ["Al", "4a", 0.2479, 0.0009, 0.373], ["Al", "4a", 0.2488, 0.4985, 0.8726], ["Al", "4a", 0.4965, 0.2512, 0.8723], ["Al", "4a", 0.499, 0.2497, 0.3744], ["Si", "4a", 0.123, 0.2495, 0.7472], ["Si", "4a", 0.2474, 0.125, 0.6235], ["Si", "4a", 0.2483, 0.375, 0.1239], ["Si", "4a", 0.373, 0.2504, 0.4973], ["Si", "4a", 0.4971, 0.0003, 0.9971], ["Si", "4a", 0.4969, 0.4997, 0.2469], ["O", "4a", 0.0324, 0.1994, 0.5598], ["O", "4a", 0.0327, 0.2982, 0.7548], ["O", "4a", 0.0447, 0.4024, 0.453], ["O", "4a", 0.0464, 0.0972, 0.8874], ["O", "4a", 0.0947, 0.0486, 0.2544], ["O", "4a", 0.0952, 0.4531, 0.1863], ["O", "4a", 0.1502, 0.2163, 0.4777], ["O", "4a", 0.1505, 0.2855, 0.076], ["O", "4a", 0.1983, 0.0338, 0.6712], ["O", "4a", 0.2003, 0.4657, 0.9779], ["O", "4a", 0.2125, 0.3471, 0.7864], ["O", "4a", 0.2144, 0.1526, 0.8874], ["O", "4a", 0.2813, 0.3477, 0.4532], ["O", "4a", 0.2829, 0.1527, 0.3581], ["O", "4a", 0.296, 0.0347, 0.5741], ["O", "4a", 0.2984, 0.4656, 0.2707], ["O", "4a", 0.3449, 0.2151, 0.7704], ["O", "4a", 0.3453, 0.2831, 0.173], ["O", "4a", 0.4001, 0.0489, 0.9914], ["O", "4a", 0.4002, 0.4488, 0.0601], ["O", "4a", 0.4467, 0.4026, 0.7862], ["O", "4a", 0.4489, 0.0975, 0.3583], ["O", "4a", 0.4637, 0.2025, 0.686], ["O", "4a", 0.4643, 0.2995, 0.4918]], "relaxed_in": "r²SCAN+U (U = 2.5 eV on Fe)", "starting_structure": "a measured one from the Crystallography Open Database"}, "notes_on_the_results": {"notes": ["It was stopped before it finished."]}, "run_times": {"this_calculation": ["PBEsol single point, 340 runs (spin-polarised): from 3.2 min (80 atoms, 16 k-points) to 52 min (160 atoms, 18 k-points) on 16 vCPUs, summing to 74 h.", "PBEsol relaxation, 2 runs (80 atoms, spin-polarised): 47 min (108 k-points, 2 steps) and 60 min (60 k-points, 14 steps) on 16 vCPUs (AMD EPYC).", "The learned potential PET-OMat, relaxation, and quasi-harmonic phonons in supercells (80-atom unit cell): 4.8 min on 16 vCPUs (Intel Xeon).", "Together these used 1218 vCPU-hours."]}}